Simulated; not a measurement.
{"what": "the N 1s, Al 2p, Mo 3d and O 1s XPS lines at a defect", "defect": "interstitial N", "place": "1.3 Å from the electrode's outer plane at interface 1", "stack": "amorphous Al₂O₃ between Mo(110) electrodes with 6.2 more O per nm²", "series": ["XPS lines: Interstitials at interface 1, in a stack of amorphous Al₂O₃ between Mo(110) electrodes with 6.2 more O per nm², by the element", "XPS lines: Interstitial N at the interface, for amorphous Al₂O₃ between electrodes, by the electrode"], "model": "The clean cell has 259 atoms and an area of 112 Å², with sides of 10.3 and 10.9 Å. It repeats the electrode and the oxide with no vacuum, so it's a shorted capacitor with two interfaces, whose outer planes of metal are 19.3 Å apart. The electrode is 5 atomic planes of bcc Mo(110). It has r²SCAN's lattice. The oxide has 7 O atoms beyond its formula for each interface. So thin a glass lies partly in layers along the electrodes. The learned potential PET-MAD melted the oxide and cooled it over 19 ps to its bulk's density, with springs that kept the electrode whole and the layers from mixing. r²SCAN took one of 3 such stacks, in which less space charge was frozen than in the lowest, tried 14 local disturbances on it (none of the last round lowered it by over 0.06 eV), and relaxed its atoms and period. It is one model, and a real interface has many structures. A barrier comes from a straight line through the oxide's inner potentials, extended towards the metal, though in a glass they can bend. ", "method": "XPS binding energies by ΔSCF in VASP 6.6.1, with plane waves to 420 eV and PAW potentials, in the meta-GGA r²SCAN, the meta-GGA LAK and the GGA PBEsol, each self-consistent. A binding energy is the total energy with one core electron taken from one atom, less the ground state's, with the atoms held. The valence electrons relax about the hole. The hole is spherical and has no spin, and the other core electrons are frozen, so there are no multiplets, spin–orbit splittings, satellites or widths. The structures were relaxed beforehand in our DFT code's r²SCAN. The runs have the one k-point (¼, ¼, 0), 0.2 eV of Gaussian smearing and no spin. The electron goes to the Fermi level, so the cell stays neutral. The hole's periodic images are removed by this study's own model of a Gaussian charge between grounded plates, with the oxide's calculated optical permittivity. The metal's electrons screen the hole, partly on its own atom, whose gain is counted in the bands within about 1 eV of the Fermi level. Holes are made only in the metal and within about 5.5 Å of it, since in so small a cell a further one and its images can pull the oxide's conduction band down to the Fermi level. The defect has the lowest form that a search found near its site, from starts that were built by rule or proposed by learned potentials. It's named as it was built, and its bonds show what it became. Only a few of the added and near atoms have a hole. Most near ones were picked for a bond to an added atom or for the largest change of their potential in our DFT code, so they aren't typical. The Fermi level sets its charge. Its own images are removed by that model too, with the static permittivity and a charge that is fitted to the far atoms' levels. The PAW files are Al_GW, Mo_sv, N and O. Where mixing didn't settle, a run went on by direct minimisation, and any error from FEXCP is that first try's.", "known_errors": "Against measurements, this study's HSE06 values (r²SCAN's at metals) were off on average by 0.32 eV (28.4%) in 55 shifts of atoms at interfaces or defects (with the right sign in 50 of the 51 of 0.3 eV or more), 0.33 eV (12.1%) in 16 shifts between layers (with the right sign in 16 of the 16 of 0.3 eV or more) and 0.42 eV (42% of a typical shift of 1 eV) in 38 lines counted from another element's or from a metal's Fermi level. Our marks are 25% with nine right signs in ten for each of the first two groups, and 0.5 eV for the third. By those, the first misses. Without GeO₂'s values, whose miss led us to change Ge's PAW file, the first group was 0.29 eV (26.6%) off, and the first misses. 49 more measured values have no calculated one. A measured peak's assignment to a bonding is itself often inferred, and some were measured on another shell, as Ga's and Ge's 3d. Of the shifts in the first two groups, O's 12 were 0.50 eV (32.1%) off. As a test of the frozen core, HSE06's shifts between gas molecules were set against all-electron ΔSCF in PySCF: N 1s was, on average over 5 shifts, 0.07 eV (2%) off; Al 2p was, on average over 2 shifts, 0.15 eV (12%) off; Mo 3d was, in one shift, 0.33 eV (7%) too large; O 1s was, on average over 15 shifts, 0.02 eV (1%) off. The oxide's binding energies include this model's interface dipole, and are probably too high: against 18 measurements, such stacks' barriers for electrons in our DFT code's HSE06 were 0.8 eV off on average (25%) with oxidised interfaces and 1.3 eV (42%) with stoichiometric ones, mostly too low. In r²SCAN, in two stacks on Ru, a 4 × 4 mesh of k-points lowered the metal's line by 0.12 to 0.13 eV, which can be most of a metal atom's shift, and six of the oxide's by up to 0.06 eV (6% of a shift of 1 eV). In four stacks, twice the area moved eight of the oxide's lines by −0.07 to +0.12 eV. It raised most those whose hole draws part of an electron into the oxide, as happens where the barrier is low. ", "notes": ["With the defect, the added N260 has taken the site of O165, which has moved by 2.5 Å; 5 bonds beyond the defect's own atoms have formed or broken, so the changes include a rearrangement of the stack."], "conventions": "A shift is positive where the binding energy is higher, and counts from a layer's mean line in the clean stack: Al 2p and O 1s from that of the amorphous Al₂O₃ and Mo 3d from that of the electrode. A mean line is that of the layer's regular inner atoms, with their mean initial state and the mean screening of up to three of them. In the oxide they are those 3 to 5.5 Å from the metal, which screens them more than it would a thick film, and so unevenly that this zero is uncertain by a few tenths of an eV. A shift's initial-state part is that of the core's Kohn–Sham level in the ground state, and its final-state part is the rest, which comes from how the hole is screened. Each binding energy is calculated as a difference from the same line in a gas, and put on an absolute scale by the measured N 1s at 405.56 eV in NH₃ (as given in Huang, J. Chem. Theory Comput., 20, 7990, 2024), Al 2p at 79.33 eV in Al(C₅H₇O₂)₃ (as given in Schaaf, Lawrence Berkeley Laboratory preprint LBL-4176, 1975, on an old scale that is probably about 0.2 eV low), Mo 3d₅/₂ at 233.9 eV in Mo(C₅H₅)₂H₂ (as given in Wiebelhaus, Inorg. Chem.) and O 1s at 539.9 eV in H₂O (as given in Huang, J. Chem. Theory Comput., 20, 7990, 2024). A shift uses no measured value. Bader charges are our DFT code's, in r²SCAN, without the hole. Atoms keep their numbers in the clean stack. A depth counts from the plane that divides two layers, which an interface's own atoms can lie on either side of. Added atoms follow the last. A change is an atom's binding energy with the defect, less its own in the clean stack. Places in Å count from the defect's centre, with z across the layers.", "mean_lines_of_the_clean_stack": [{"line": "Mo 3d", "layer": "electrode", "inner_atoms": 16, "of_which_a_hole_counts_in_the_mean": 1, "shift_eV": "the zero", "Mo 3d₅/₂ binding energy from the Fermi level, eV": {"r²SCAN": 228.07, "LAK": 228.12, "PBEsol": 228.13}, "standard_deviation_of_their_initial_state_shifts_in_PBEsol_eV": 0.01}, {"line": "Al 2p", "layer": "amorphous Al₂O₃", "inner_atoms": 22, "of_which_a_hole_counts_in_the_mean": 3, "shift_eV": "the zero", "Al 2p binding energy from the Fermi level, eV": {"r²SCAN": 75.41, "LAK": 75.43, "PBEsol": 75.36}, "standard_deviation_of_their_initial_state_shifts_in_PBEsol_eV": 0.25, "part of the line that is screening by the other layers, in the continuum model, eV": -0.49}, {"line": "O 1s", "layer": "amorphous Al₂O₃", "inner_atoms": 34, "of_which_a_hole_counts_in_the_mean": 3, "shift_eV": "the zero", "O 1s binding energy from the Fermi level, eV": {"r²SCAN": 531.95, "LAK": 531.96, "PBEsol": 531.96}, "standard_deviation_of_their_initial_state_shifts_in_PBEsol_eV": 0.45, "part of the line that is screening by the other layers, in the continuum model, eV": -0.55}], "the_same_atoms_in_the_clean_stack": [{"atom": "Al201", "place": "3.0 Å into the amorphous Al₂O₃ from the electrode's outer plane at interface 1", "bonds_angstrom": {"O163": 1.779, "O130": 1.814, "O165": 1.826, "O152": 1.837, "O147": 2.135}, "bader_charge": 2.58, "Al 2p shift, eV": {"r²SCAN": -0.24, "LAK": -0.24, "PBEsol": -0.25}, "parts_of_PBEsol's_shift_eV": {"initial_state": 0.07, "final_state": -0.32}, "Al 2p binding energy from the Fermi level, eV": {"r²SCAN": 75.17, "LAK": 75.19, "PBEsol": 75.11}, "its_gain_of_electrons_with_the_hole_in_r²SCAN": 0.03}, {"atom": "Mo79", "place": "in the electrode's outer plane at interface 1", "bonds_angstrom": {"O250": 2.273, "O165": 2.276, "Mo62": 2.573, "Mo80": 2.597, "Mo78": 2.641, "Mo59": 2.825, "Mo64": 3.105, "Mo55": 3.139}, "bader_charge": 0.36, "Mo 3d shift, eV": {"r²SCAN": 0.05, "LAK": 0.04, "PBEsol": 0.04}, "parts_of_PBEsol's_shift_eV": {"initial_state": 0.16, "final_state": -0.12}, "Mo 3d₅/₂ binding energy from the Fermi level, eV": {"r²SCAN": 228.12, "LAK": 228.15, "PBEsol": 228.16}}, {"atom": "O130", "place": "3.3 Å into the amorphous Al₂O₃ from the electrode's outer plane at interface 1", "bonds_angstrom": {"Al161": 1.773, "Al201": 1.814, "Al217": 1.845}, "bond_angles_degrees": [109, 115, 134], "bader_charge": -1.73, "O 1s shift, eV": {"r²SCAN": 0.22, "LAK": 0.22, "PBEsol": 0.21}, "parts_of_PBEsol's_shift_eV": {"initial_state": 0.25, "final_state": -0.04}, "O 1s binding energy from the Fermi level, eV": {"r²SCAN": 532.17, "LAK": 532.18, "PBEsol": 532.17}, "its_gain_of_electrons_with_the_hole_in_r²SCAN": 0.0}], "with_the_defect": [{"place": "1.3 Å outside the electrode's outer plane at interface 1", "new_bonds_angstrom": {"Mo72–N260": 2.04, "Mo76–N260": 2.01, "Mo78–O165": 2.13, "Mo79–N260": 2.11, "O165–Al217": 1.92, "Al201–N260": 1.87}, "broken_bonds_angstrom": {"Mo72–O165": 4.36, "Mo76–O165": 3.74, "O165–Al201": 3.22}, "atoms_with_a_hole": [{"atom": "N260", "which": "added", "place": "1.3 Å outside the electrode's outer plane at interface 1", "bonds_angstrom": {"Al201": 1.874, "Mo76": 2.014, "Mo72": 2.039, "Mo79": 2.111}, "bader_charge": -1.57, "N 1s binding energy from the Fermi level, eV": {"r²SCAN": 396.46, "LAK": 396.3, "PBEsol": 396.81}}, {"atom": "Al201", "which": "bonded to the added N", "place": "3.1 Å into the amorphous Al₂O₃ from the electrode's outer plane at interface 1", "bonds_angstrom": {"O163": 1.763, "O130": 1.803, "O152": 1.806, "N260": 1.874}, "bader_charge": 2.56, "Al 2p shift, eV": {"r²SCAN": -1.1, "LAK": -1.13, "PBEsol": -1.02}, "parts_of_PBEsol's_shift_eV": {"initial_state": -0.59, "final_state": -0.43}, "Al 2p binding energy from the Fermi level, eV": {"r²SCAN": 74.31, "LAK": 74.31, "PBEsol": 74.34}, "its_gain_of_electrons_with_the_hole_in_r²SCAN": 0.02, "change_eV": {"r²SCAN": -0.86, "LAK": -0.88, "PBEsol": -0.77}, "parts_of_PBEsol's_change_eV": {"initial_state": -0.66, "final_state": -0.11}}, {"atom": "Mo79", "which": "bonded to the added N", "place": "in the electrode's outer plane at interface 1", "bonds_angstrom": {"O165": 2.103, "N260": 2.111, "O250": 2.281, "Mo59": 2.775, "Mo62": 2.798, "Mo55": 3.17, "Mo64": 3.272}, "bader_charge": 0.78, "Mo 3d shift, eV": {"r²SCAN": 0.51, "LAK": 0.5, "PBEsol": 0.47}, "parts_of_PBEsol's_shift_eV": {"initial_state": 0.61, "final_state": -0.14}, "Mo 3d₅/₂ binding energy from the Fermi level, eV": {"r²SCAN": 228.58, "LAK": 228.62, "PBEsol": 228.6}, "change_eV": {"r²SCAN": 0.47, "LAK": 0.47, "PBEsol": 0.44}, "parts_of_PBEsol's_change_eV": {"initial_state": 0.45, "final_state": -0.01}}, {"atom": "O130", "which": "3.1 Å from the defect's centre", "place": "3.5 Å into the amorphous Al₂O₃ from the electrode's outer plane at interface 1", "bonds_angstrom": {"Al161": 1.744, "Al201": 1.803, "Al217": 1.923}, "bond_angles_degrees": [108, 115, 128], "bader_charge": -1.72, "O 1s shift, eV": {"r²SCAN": -0.37, "LAK": -0.4, "PBEsol": -0.3}, "parts_of_PBEsol's_shift_eV": {"initial_state": -0.35, "final_state": 0.05}, "O 1s binding energy from the Fermi level, eV": {"r²SCAN": 531.58, "LAK": 531.57, "PBEsol": 531.66}, "its_gain_of_electrons_with_the_hole_in_r²SCAN": 0.0, "change_eV": {"r²SCAN": -0.59, "LAK": -0.62, "PBEsol": -0.52}, "parts_of_PBEsol's_change_eV": {"initial_state": -0.6, "final_state": 0.08}}], "near_atoms_angstrom": {"N260": [0.0, 0.0, 0.0], "Al201": [0.19, 0.56, 1.78], "Mo76": [-0.62, -1.48, -1.21], "Mo72": [-1.04, 1.41, -1.04], "Mo79": [1.58, 0.76, -1.17], "O163": [-0.73, 2.0, 1.37], "O165": [2.73, -0.47, 0.09], "O147": [1.13, -1.56, 2.1], "O216": [-2.88, 0.75, 0.01], "O130": [1.9, 0.95, 2.19], "O247": [0.57, -3.02, -0.16], "O248": [-2.36, -1.98, 0.24], "Mo80": [2.12, -1.94, -1.34], "O152": [-0.36, 0.06, 3.43], "O250": [2.43, 2.46, 0.08], "Mo59": [0.39, -0.31, -3.44], "Al217": [2.95, -0.65, 1.99]}, "PBEsol's initial-state changes of the near atoms' lines, with no hole, eV": {"Al201 2p": -0.66, "Mo76 3d": 0.21, "Mo72 3d": -0.06, "Mo79 3d": 0.45, "O163 1s": -0.41, "O165 1s": -0.28, "O147 1s": -0.66, "O216 1s": -0.04, "O130 1s": -0.6, "O247 1s": -0.08, "O248 1s": -0.04, "Mo80 3d": -0.05, "O152 1s": -0.24, "O250 1s": 0.04, "Mo59 3d": 0.05, "Al217 2p": -0.44}}], "agreement_of_the_functionals_on_the_changes": {"margin": 0.1, "all methods": {"on_each_atom's_sign": {"agree": 3, "disagree": 0}, "on_each_pair's_order": {"agree": 3, "disagree": 0}}, "LAK against r²SCAN": {"on_each_atom's_sign": {"agree": 3, "disagree": 0}, "on_each_pair's_order": {"agree": 3, "disagree": 0}, "mean_difference": -0.0167, "mean_absolute_difference_as_percent_of_the_mean_size": 2.6, "mean_absolute_difference_in_changes_between_atoms_as_percent_of_their_mean_size": 2.3}, "PBEsol against r²SCAN": {"on_each_atom's_sign": {"agree": 3, "disagree": 0}, "on_each_pair's_order": {"agree": 3, "disagree": 0}, "mean_difference": 0.0433, "mean_absolute_difference_as_percent_of_the_mean_size": 9.9, "mean_absolute_difference_in_changes_between_atoms_as_percent_of_their_mean_size": 9.0}}, "median minutes for one hole on 32 CPUs, with each functional starting from the last one's orbitals": {"PBEsol": 7.2, "r²SCAN": 4.6, "LAK": 4.4}, "run_times": ["single points of the ground state in VASP, in PBEsol, then r²SCAN, then LAK, 2 runs (259 to 260 atoms): 910 to 1,297 s each on 32 vCPUs (AMD EPYC).", "single points with a core hole in VASP, in PBEsol, then r²SCAN, then LAK, 14 runs (259 to 260 atoms): 705 to 1,702 s each on 32 vCPUs (AMD EPYC, Intel Xeon)."]}